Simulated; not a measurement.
{"formula": "Na5Ho4Si4O16F", "space_group": "I-4", "property": "electric field gradients and quadrupole couplings", "method": {"name": "r²SCAN", "program": "our DFT code", "known_error": "In our tests on 74 crystals, 83 quadrupole couplings of various elements lay typically 10% from the measured ones, and within 25% four times in five, though small ones can be far off."}, "notes": ["The gradients are for atoms at rest. Vzz is the tensor's principal value of largest size. A coupling is the size of eQVzz/h, for the isotope's tabulated quadrupole moment Q (Stone, IAEA, INDC(NDS)-0833, 2021). A site's number counts its element's sites in the structure's order.", "Any hyperfine field from the 4f moments of Ho is left out.", "The remaining notes are on the crystal's structure and ground state.", "Ho is calculated as trivalent, with its 4f electrons held in the core, so their moment and levels are left out. Its PAW file is pslibrary's, regenerated with an added f projector that was set by agreement with VASP.", "The gap in r²SCAN is usually too narrow, but the 4f levels that are left out, above all Pr's and Tb's, can really lie inside a wide gap, and make the real one narrower still."], "structure": {"cell": {"a": 11.491, "c": 5.382}, "sites": [["Na", "2a", 0, 0, 0], ["Na", "8g", 0.0892, 0.3947, 0.4903], ["Ho", "8g", 0.1153, 0.8182, 0.4757], ["Si", "8g", 0.1041, 0.2469, 0.9886], ["O", "8g", 0.0333, 0.2063, 0.7412], ["O", "8g", 0.0489, 0.1852, 0.2331], ["O", "8g", 0.1102, 0.3878, 0.0169], ["O", "8g", 0.2036, 0.7629, 0.0693], ["F", "2b", 0, 0, 0.5]], "relaxed_in": "r²SCAN", "starting_structure": "a calculated one from the Materials Project"}, "values": {"sites": {"Na1": {"Vzz_1e21_V_per_m2": -0.097, "asymmetry": 0.0, "Vzz_axis": "along c (towards a neighbouring F)", "isotope": "23Na", "quadrupole_coupling_size_MHz": 0.245, "highest_NQR_line_MHz": 0.122}, "Na2": {"Vzz_1e21_V_per_m2": -1.24, "asymmetry": 0.41, "Vzz_axis": "towards a neighbouring O", "isotope": "23Na", "quadrupole_coupling_size_MHz": 3.11, "highest_NQR_line_MHz": 1.6}, "Ho": {"Vzz_1e21_V_per_m2": null}, "Si": {"Vzz_1e21_V_per_m2": 1.29, "asymmetry": 0.28}, "O1": {"Vzz_1e21_V_per_m2": 3.82, "asymmetry": 0.28, "isotope": "17O", "quadrupole_coupling_size_MHz": 2.37, "highest_NQR_line_MHz": 0.699}, "O2": {"Vzz_1e21_V_per_m2": 4.06, "asymmetry": 0.37, "isotope": "17O", "quadrupole_coupling_size_MHz": 2.51, "highest_NQR_line_MHz": 0.734}, "O3": {"Vzz_1e21_V_per_m2": 3.35, "asymmetry": 0.62, "isotope": "17O", "quadrupole_coupling_size_MHz": 2.08, "highest_NQR_line_MHz": 0.585}, "O4": {"Vzz_1e21_V_per_m2": 3.38, "asymmetry": 0.71, "isotope": "17O", "quadrupole_coupling_size_MHz": 2.09, "highest_NQR_line_MHz": 0.581}, "F": {"Vzz_1e21_V_per_m2": -4.34, "asymmetry": 0.0}}}, "ground_state": {"method": "r²SCAN", "program": "our DFT code", "energy_above_hull_meV_per_atom": 0, "magnetic_order_without_4f_moments": "none"}, "notes_on_the_results": {"notes": ["In 10²¹ V/m², Vzz comes out as −12.8 (asymmetry 0.41) at Ho. That isn't given as a value, since the 4f electrons are frozen as a round shell, which leaves out their own gradient."]}, "run_times": {"this_property": ["Our DFT code, r²SCAN single point with electric field gradients (30 atoms, 160 k-points): 16 s on 16 vCPUs (AMD EPYC)."]}}